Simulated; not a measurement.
{"formula": "Pt5Cu2Ga", "space_group": "Pbam", "property": "plasma frequency and Fermi velocity", "method": {"name": "r²SCAN", "program": "The DFT code and BoltzTraP2 26.3.1", "known_error": "In our tests on 28 metals, its plasma frequencies missed the measured ones by 13% in the median and were mostly too high, most of all in the magnets Fe and FeSn, at 1.7 and 2.6 times the measured."}, "notes": ["BoltzTraP2 interpolated the bands from 2771 irreducible k-points. The sums over the Fermi surface are at 300 K, without spin–orbit coupling. The plasma frequency is Drude's, unscreened. All electrons are taken to have one mean free path λ, which isn't calculated. Correlations that make electrons heavier are left out."], "structure": {"cell": {"a": 5.396, "b": 10.693, "c": 3.942}, "sites": [["Pt", "2a", 0, 0, 0], ["Pt", "4g", 0.0391, 0.2579, 0], ["Pt", "4h", 0.2143, 0.6125, 0.5], ["Cu", "4h", 0.2094, 0.8659, 0.5], ["Ga", "2c", 0, 0.5, 0]], "relaxed_in": "r²SCAN", "starting_structure": "a calculated one from the Alexandria database"}, "values": {"plasma_frequency_eV": 4.07, "rms_fermi_velocity_1e5_m_per_s": 4.03, "resistivity_times_mean_free_path_1e-16_ohm_m2": 13.4, "lowest_plasma_frequency_eV": 3.39, "highest_plasma_frequency_eV": 4.39, "resistivity_times_mean_free_path_along_best_axis_1e-16_ohm_m2": 11.5, "resistivity_times_mean_free_path_along_worst_axis_1e-16_ohm_m2": 15.6}, "ground_state": {"method": "r²SCAN", "program": "dft", "energy_above_hull_meV_per_atom": 16, "magnetic_order": "none"}, "notes_on_the_results": {"notes": ["The plasma frequency is 4.39 eV along a, 4.34 along b and 3.39 along c, with a root mean square of 4.07. On their own k-mesh, these sums have 0.55 states per eV and atom at the Fermi level.", "The resistivity times λ is 11.5 × 10⁻¹⁶ Ω m² along a, 13.8 along b and 15.6 along c, with a harmonic mean of 13.4."]}, "run_times": {"this_property": ["r²SCAN single point with band energies, 14 runs (16 atoms, 192 k-points): from 20 s (bands at 414 k-points) to 73 s (bands at 554 k-points) on 16 vCPUs, summing to 9.7 min.", "BoltzTraP2, band interpolation and Boltzmann transport, 5 runs (16 atoms, 11 bands): from 7 s (414 irreducible k-points) to 67 s (2,771 irreducible k-points) on 4 vCPUs (AMD EPYC), summing to 1.8 min.", "Together these used 2.7 vCPU-hours."]}}